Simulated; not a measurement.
{"formula": "CdF2", "space_group": "Fm-3m", "property": "sound speeds, the Debye temperature, and rough estimates of the thermal conductivity", "method": {"name": "Christoffel's equation for sound, starting from the crystal as relaxed in vdW-DF-cx", "program": "VASP 6.6.1", "run_in": "vdW-DF-cx", "by_quantity": ["Debye temperature, longitudinal speed of sound, transverse speed of sound: vdW-DF-cx, from the elastic constants"], "in_general": "The elastic constants, from strained cells in the ground state's own method, give the speeds and the Debye temperature. Cahill's model gives the conductivity of a glass, and Slack's formula a rough one for the crystal, with no scattering calculated and the anharmonicity guessed from Poisson's ratio. In our test on 51 measured crystals, with r²SCAN's elastic constants, Slack's was typically off by a factor of 2.6, either way. The ground state's own program gives the stresses. Our own scripts fit the elastic constants to them, and apply the published formulas."}, "structure": {"cell": {"a": 5.401}, "sites": [["Cd", "4a", 0, 0, 0], ["F", "8c", 0.25, 0.25, 0.25]], "relaxed_in": "vdW-DF-cx", "starting_structure": "a measured one from the Crystallography Open Database"}, "values": {"longitudinal_sound_speed_of_a_polycrystal_in_km/s": 4.78, "shear_sound_speed_of_a_polycrystal_in_km/s": 2.19, "Debye_mean_of_the_sound_speeds_in_km/s": 2.42, "highest_sound_speed_in_any_direction_in_km/s": 5.29, "lowest_sound_speed_in_any_direction_in_km/s": 1.78, "acoustic_impedance_of_a_polycrystal_in_MRayl": 30.3, "Debye_temperature_from_the_elastic_constants_in_K": 305, "least_lattice_thermal_conductivity_at_300_K_by_Cahill's_model_in_W/(m_K)": 0.83, "lattice_thermal_conductivity_at_300_K_by_Slack's_formula_in_W/(m_K)": 3.1}, "notes_on_the_results": {"notes": ["Sound, from the elastic constants by VASP's vdW-DF-cx: in a polycrystal 4.78 km/s lengthwise and 2.19 in shear, from a bulk modulus of 104 GPa, a shear modulus of 30.5 GPa and a density of 6.34 g/cm³. Its acoustic impedance is 30.3 MRayl.", "The three waves' speeds in km/s are 5.29, 1.78 and 1.78 along a. Over all directions they range from 1.78 to 5.29.", "Debye temperature: 305 K, from a mean speed of 2.42 km/s, which is over the single crystal's directions and weights the slowest waves most.", "Cahill's model gives 0.83 W/(m K) at 300 K for the conductivity that its lattice would have as a glass, which is roughly the least that it could have.", "Slack's formula gives 3.1 W/(m K) at 300 K, for 3 atoms in the primitive cell and a Grüneisen parameter of 2.28, which is only guessed from Poisson's ratio, 0.37. No scattering of phonons was calculated."]}, "run_times": {"this_calculation": ["The learned potential PET-OMat, finite-difference Hessian to precondition DFT's relaxation, 2 runs (3 atoms): 9 to 11 s each on 4 vCPUs (AMD EPYC).", "VASP, vdW-DF-cx relaxation in a fixed cell for the elastic constants, 2 runs (3 atoms, 432 k-points, 2 steps): 26 to 41 s each on 16 vCPUs (AMD EPYC).", "Together these used 19 vCPU-minutes."]}}